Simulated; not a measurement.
{"formula": "BaGa4Se7", "space_group": "Pc", "property": "an insulator's quasiparticle gap, with spin–orbit coupling", "method": {"name": "G₀W₀ with spin–orbit coupling, starting from the crystal as relaxed in r²SCAN+rVV10", "program": "dft", "run_in": "G₀W₀ with spin–orbit coupling", "as_run": ["G₀W₀ from r²SCAN, by the DFT code, on the structure that r²SCAN+rVV10 relaxed in the DFT code, with the screening's full dependence on frequency and without phonons. Each band edge is then moved as spin–orbit coupling moves it in r²SCAN."], "by_quantity": ["band gap, least direct gap: G₀W₀ from r²SCAN, plus r²SCAN's shift by spin–orbit coupling"], "in_general": "One step of many-body perturbation theory corrects the band edges, usually r²SCAN's. With elements beyond Ni, each then moves as spin–orbit coupling moves it in r²SCAN. Excitons and phonons are left out. On 23 heavy-atom crystals it missed measured gaps by 0.2 eV on average and 0.9 at worst, mostly too wide. Beyond those, CsF's was 0.8 too narrow. Copper's filled d levels make gaps about 1 eV too narrow, probably partly because our basis is incomplete. The DFT code calculates the quasiparticle levels, and r²SCAN's with and without the coupling. Our own scripts extrapolate the first in plane waves and k-points, interpolate them onto the crystal's denser bands, and add the coupling's effect.", "caveats": ["No parameter was fitted to measurement, but r²SCAN is G₀W₀'s usual start here because it came nearest to measured gaps in tests, which may have included this crystal."]}, "notes": ["G₀W₀ from r²SCAN, by the DFT code, on the structure that r²SCAN+rVV10 relaxed in the DFT code, with the screening's full dependence on frequency and without phonons. Each band edge is then moved as spin–orbit coupling moves it in r²SCAN."], "structure": {"cell": {"a": 7.648, "b": 6.523, "c": 14.711, "beta": 121.09}, "sites": [["Ba", "2a", 0, 0.1457, 0], ["Ga", "2a", 0.0737, 0.3431, 0.3194], ["Ga", "2a", 0.3287, 0.1359, 0.8219], ["Ga", "2a", 0.558, 0.3351, 0.3059], ["Ga", "2a", 0.5669, 0.4896, 0.0471], ["Se", "2a", 0.2387, 0.3928, 0.5048], ["Se", "2a", 0.2366, 0.481, 0.7373], ["Se", "2a", 0.4673, 0.0097, 0.2231], ["Se", "2a", 0.5622, 0.1339, 0.0082], ["Se", "2a", 0.7492, 0.4696, 0.7429], ["Se", "2a", 0.7826, 0.3514, 0.4929], ["Se", "2a", 0.9968, 0.0041, 0.7672]], "relaxed_in": "r²SCAN+rVV10", "starting_structure": "a measured one from the Crystallography Open Database"}, "values": {"band_gap_by_G₀W₀_plus_r²SCAN's_shift_by_spin–orbit_coupling_in_eV": 3.0, "least_direct_gap_by_G₀W₀_plus_r²SCAN's_shift_by_spin–orbit_coupling_in_eV": 3.0, "excess_of_the_least_direct_gap_over_the_band_gap_by_G₀W₀_plus_r²SCAN's_shift_by_spin–orbit_coupling_in_eV": 0}, "notes_on_the_results": {"notes": ["Band gap in G₀W₀, with spin–orbit coupling: 3.00 eV, direct, at Γ. Without the coupling the band gap is 3.08 eV. The steps and the error that follow are of that gap.", "In r²SCAN without rVV10, G₀W₀'s two edge states lie 2.14 eV apart. With bare exact exchange in place of r²SCAN's exchange and correlation they would lie 8.3 eV apart, so screening takes back 5.2 eV. The quasiparticles' weights Z are 0.78 at the top and 0.80 at the bottom.", "Convergence: 8 k-points, with the screening and the empty bands cut off at 100 eV, give an unconverged 3.00 eV. Extrapolating the mesh, from 4 and 8 points, changes that by +0.04 eV. Extrapolating the basis, by runs with harder PAW files and cutoffs of up to 260 eV on a coarser mesh, and by a remainder that is fitted to higher cutoffs in small cells, changes it by +0.03 eV. The numerical error is about ±0.06 eV, mostly from the basis."], "on_the_method": {"caveats": ["The numerical error is about ±0.06 eV, mostly from the basis."], "uncertainty_of_the_calculation": {"band gap": "0.06 eV"}}}, "run_times": {"this_calculation": ["G₀W₀@r²SCAN quasiparticle energies with their ground state, 2 runs (24 atoms): 46 s (2 k-points, 1,742 bands, 105 eV screening cutoff) and 56 s (4 k-points, 1,601 bands, 100 eV screening cutoff) on 16 vCPUs (AMD EPYC).", "G₀W₀@r²SCAN quasiparticle energies with their ground state, 3 runs (24 atoms): from 56 s (8 k-points, 1,601 bands, 100 eV screening cutoff) to 4.6 min (2 k-points, 6,189 bands, 260 eV screening cutoff) on 60 vCPUs (AMD EPYC), summing to 7.6 min.", "G₀W₀@r²SCAN quasiparticle energies with their ground state (24 atoms, 2 k-points, 1,601 bands, 100 eV screening cutoff): 58 s on 4 vCPUs (Intel Xeon).", "r²SCAN+rVV10 single point with band energies, 2 runs (24 atoms, 18 k-points, bands at 1 k-point): 25 to 42 s each on 4 vCPUs (Intel Xeon).", "r²SCAN single point (24 atoms, 18 k-points): 35 s on 4 vCPUs (Intel Xeon).", "r²SCAN single point (24 atoms, 64 k-points): 21 s on 16 vCPUs (AMD EPYC).", "r²SCAN single point with band energies, 2 runs (24 atoms, 18 k-points): 18 s (bands at 13 k-points) and 41 s (bands at 55 k-points) on 16 vCPUs (AMD EPYC).", "r²SCAN single point with band energies (24 atoms, 18 k-points, bands at 1 k-point): 25 s on 4 vCPUs (Intel Xeon).", "r²SCAN+SOC single point with band energies (24 atoms, 18 k-points, with a search for the band edges over many further k-points): 2.8 min on 16 vCPUs (Intel Xeon).", "Together these used 9.4 vCPU-hours."]}}